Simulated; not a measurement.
{"formula": "PtSe", "space_group": "P4_2/m", "property": "spin–orbit splittings at the band edges", "method": {"name": "r²SCAN with spin–orbit coupling", "program": "dft", "known_error": "In our tests on 11 semiconductors with no atom heavier than tellurium, r²SCAN's split-off energies were typically 5% under the measured ones (in Carrier and Wei, arXiv:cond-mat/0403409), while its gaps are usually too narrow, and its spin splittings have had only one test against measurement (Sakano et al., arXiv:1205.3005)."}, "notes": ["The bands, and so the gap, were made self-consistent with spin–orbit coupling, with no atom moved.", "The crystal has an inversion, which with time reversal keeps every level twofold, so no band's spins are split."], "caution": "The crystal's structure or ground state is in some doubt; see the notes after the results.", "structure": {"cell": {"a": 6.761, "c": 6.948}, "sites": [["Pt", "2c", 0, 0.5, 0], ["Pt", "2e", 0, 0, 0.25], ["Pt", "4j", 0.4707, 0.2573, 0], ["Se", "8k", 0.194, 0.3072, 0.2274]], "relaxed_in": "r²SCAN", "starting_structure": "a calculated one from the Open Quantum Materials Database"}, "values": {"r²SCAN_gap_without_the_coupling_eV": 0.31, "r²SCAN_gap_with_the_coupling_eV": 0.28, "valence_top_at": "Γ", "conduction_bottom_at": "Γ", "valence_spin_splitting_meV": 0, "valence_spin_splitting_coefficient_α_eV_Å": 0, "conduction_spin_splitting_meV": 0, "conduction_spin_splitting_coefficient_α_eV_Å": 0}, "ground_state": {"method": "r²SCAN", "program": "dft", "energy_above_hull_meV_per_atom": 17, "magnetic_order": "none"}, "notes_on_the_results": {"notes": ["Without the coupling, neither edge is a threefold level that lies clear of the other bands, so no split-off energy is given.", "The remaining notes are on the crystal's structure and ground state.", "The ground state's band edges weren't searched for again with spin–orbit coupling, so its gap with that may be too wide.", "In r²SCAN, a gap as narrow as this crystal's is often half the real one, or less."]}, "run_times": {"this_property": ["r²SCAN+SOC single point with band energies (16 atoms, 48 k-points, with a search for the band edges over many further k-points): 33 s on 16 vCPUs (AMD EPYC)."]}}